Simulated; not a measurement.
{"material": "amorphous SiO₂/largely crystalline HfO₂ with an oxide layer of Pm, at 3.6×10¹⁴ cations/cm²", "family": "thinner and thicker dipole layers between amorphous silica and largely crystalline hafnia", "design": {"dopant": "Pm", "codopant": null, "share": 50, "cations": 4}, "added_cations_1e14_per_cm2": {"Pm": 3.63}, "method": "Learned potentials made this structure. NEP89 quenched the two films, and PET-MAD relaxed them, and then, with every mass set to 25 u, melted the middle of the stack at 5000 K, held it at 3200 K for 4.5 ps, cooled it to 1400 K in 9 ps and then to 100 K, and relaxed it. r²SCAN in our DFT code at 500 eV (PAW, Γ point, dipole correction) then relaxed it for up to 12 steps, towards 0.12 eV/Å. Atoms tagged 0 stayed where the potentials put them, and those tagged 2 moved as one body. The undoped stacks' and crystalline oxides' values were calculated beforehand in our DFT code, with the same PAW files. A threshold shift is the vacuum step of a blank, which is the same stack with a layer of HfO₂, less this stack's. The learned potential is poor for open 4f shells, so it melted La in place of Pm, and only the DFT relaxation tells the two apart. There Pm is trivalent, with its 4f electrons held in the core, so their levels are left out of the gap. The blank's layer has as many cations as this one. What HSE06 adds to the blank is taken from a blank with eight. No cell was tested for whether bonds still join the silica to the hafnia.", "check_against_measurements": "At this dose the method failed its check. With La, Al and Y, mean shifts from the blank were 0.165 V off, where predicting no shift gives 0.166, though the three came out in the measured order. From the stack with no layer, which wasn't the check's zero, they were 0.05 V off. The measured values were interpolated or scaled from other doses, and the other elements and quantities are unchecked at this one. No measured shift was compared for Pm.", "limits": "There is no silicon channel, gate metal or fixed charge, and the layer was put at the interface by hand. The potentials have no explicit long-range electrostatics. PET-MAD's energies favour large dipoles more than r²SCAN's do, so it probably exaggerates differences between layers. The slab's free faces can set its gap. The melt's height is fixed by an assumed volume for each oxide, which the added thickness mostly repeats.", "note": "This is one small glass. Its step scatters from glass to glass by 0.6 to 1.2 V, depending on the layer, so only the mean of many is a prediction. A state's shares are as our DFT code divides it among the atoms, and another division would give other shares.", "caution": "Some of these results are doubtful; see the notes after them.", "zero_of_the_shifts": "The blank only adds HfO₂ to HfO₂, which should shift nothing, yet its vacuum step lies 0.21 ± 0.05 V from that of the stack with no layer, for an unknown cause. So the zero of these shifts is unsure by about that much, and those from the blank were mostly more negative than the measured ones.", "threshold_shift_of_all_cells_V": {"mean": -0.421, "standard_error": 0.082, "cells": 128, "mean_from_the_stack_with_no_layer": -0.207}, "r2SCAN": {"vacuum_step_hafnia_less_silica_eV": -1.712, "slab_gap_eV": 4.274, "highest_filled_state_shares": {"O": 0.95, "Si": 0.03, "Hf": 0.01, "Pm": 0.01}, "lowest_empty_state_shares": {"O": 0.41, "Si": 0.0, "Hf": 0.58, "Pm": 0.01}, "threshold_shift_V": -0.534, "largest_force_left_eV_per_angstrom": 0.109, "dopants": {"Pm": {"effective_coordination_number": 4.98, "oxygen_bond_angstrom": 2.344, "share_of_its_oxygens_on_Si": 0.63, "share_of_its_oxygens_on_Hf": 0.42}}, "Si_O_Si_bridges": 45, "oxygens_on_one_Si": 7, "O_O_bonds": 0}, "structure_from_the_learned_potentials": {"cell_angstrom": [10.5, 10.5, 28.0], "elements": "O O O O Si Si O Si Si Si Si O O Si O O O O Si O O O Si O O O Si Si O Si Si Si Si O O O O Si O O O Si O Si O O O O Si O O O O O O Si Si O Si O O O O O Si O O O O Si O O Hf O O O O O O O O O O O O O O Hf O Hf O Hf O O Hf O O O O O Hf Hf O Hf O O O O O Hf O Hf Hf Hf O Hf O Hf O Hf O O O O O O Hf Hf Hf O Hf O O O Hf Hf Hf O O O O Hf Hf O O O Pm O O Pm O Pm Pm O", "tags": "1110011010111111010010010010010001010111011110111000001101001110101001011121111211222112221122121211212122222221122212121212111222121121211211121111111111", "positions_angstrom": [[1.345, 2.976, 10.315], [0.17, 6.867, 13.371], [2.671, 2.649, 15.211], [1.158, 9.436, 7.283], [10.282, 9.322, 8.089], [6.018, 5.652, 12.79], [4.93, 0.798, 12.896], [3.871, 9.848, 6.597], [1.626, 2.99, 14.035], [7.702, 5.45, 6.549], [3.866, 0.22, 9.503], [3.634, 7.274, 10.321], [1.239, 5.568, 10.952], [9.778, 8.246, 13.472], [3.982, 8.737, 12.569], [9.989, 4.652, 12.483], [6.388, 6.367, 6.35], [1.701, 8.814, 11.33], [8.786, 3.986, 8.942], [4.925, 8.612, 6.427], [10.272, 4.582, 9.002], [4.45, 1.598, 8.919], [5.206, 7.167, 7.11], [0.391, 0.692, 11.582], [5.641, 7.363, 8.675], [8.546, 9.056, 5.509], [2.939, 7.856, 11.648], [4.771, 2.083, 7.405], [7.656, 3.997, 5.814], [1.162, 4.495, 9.758], [1.164, 9.407, 5.671], [3.706, 4.853, 8.005], [9.131, 0.048, 5.912], [4.74, 5.014, 9.265], [3.899, 6.18, 7.07], [8.278, 3.794, 10.457], [9.299, 10.493, 7.542], [8.568, 3.921, 12.082], [6.522, 9.212, 12.587], [7.487, 4.962, 12.786], [9.624, 7.906, 7.629], [0.319, 9.619, 11.154], [2.486, 6.694, 12.676], [6.898, 8.312, 13.901], [4.918, 9.999, 10.514], [0.422, 7.996, 5.263], [2.629, 0.708, 10.427], [5.837, 6.297, 11.287], [5.014, 6.493, 9.914], [3.931, 3.467, 7.174], [6.352, 2.299, 7.273], [4.395, 0.877, 6.362], [0.125, 0.099, 5.206], [2.744, 9.601, 5.412], [6.076, 0.696, 17.145], [1.644, 1.69, 11.241], [9.46, 7.758, 5.993], [9.664, 8.878, 11.973], [7.792, 2.586, 6.62], [8.871, 6.288, 5.773], [8.413, 2.477, 12.729], [8.33, 7.567, 13.794], [5.91, 6.968, 13.864], [8.246, 1.367, 5.63], [5.102, 9.91, 12.15], [8.867, 2.793, 7.831], [2.151, 2.22, 12.688], [2.251, 5.004, 8.704], [7.91, 5.144, 8.154], [0.993, 5.666, 12.547], [3.472, 9.816, 8.185], [10.426, 9.512, 9.63], [2.047, 2.478, 17.348], [7.139, 2.393, 15.303], [1.49, 9.48, 22.792], [1.29, 6.425, 15.773], [8.58, 4.412, 17.049], [8.596, 0.696, 16.999], [5.888, 7.578, 17.055], [6.733, 5.981, 22.794], [3.222, 9.524, 19.052], [3.196, 2.508, 19.097], [1.805, 7.729, 20.975], [9.548, 9.484, 22.742], [9.544, 5.989, 22.749], [2.609, 9.285, 15.295], [0.379, 6.068, 18.716], [5.585, 0.732, 22.363], [4.335, 4.239, 20.782], [8.177, 5.985, 21.272], [5.751, 9.393, 18.811], [4.537, 7.711, 18.688], [4.335, 0.732, 20.777], [7.06, 4.234, 20.979], [7.106, 5.968, 17.588], [7.059, 0.733, 20.978], [3.215, 5.962, 19.193], [4.291, 5.992, 22.74], [8.393, 5.939, 19.173], [3.071, 7.629, 17.272], [5.589, 4.233, 22.366], [4.682, 0.702, 18.689], [7.059, 7.734, 20.981], [4.63, 4.203, 18.703], [1.808, 0.732, 20.974], [9.587, 0.733, 20.788], [9.547, 2.483, 22.743], [6.734, 9.484, 22.794], [1.805, 4.236, 20.969], [2.923, 9.481, 21.258], [4.292, 9.484, 22.732], [9.912, 0.669, 18.512], [2.166, 9.698, 17.132], [0.342, 0.731, 22.369], [9.586, 4.236, 20.789], [5.584, 7.733, 22.367], [0.454, 9.219, 18.298], [0.343, 4.232, 22.37], [6.032, 4.273, 17.109], [0.34, 7.73, 22.373], [4.934, 4.618, 13.335], [1.489, 5.978, 22.793], [8.467, 7.588, 17.119], [1.49, 2.485, 22.786], [8.478, 2.499, 19.002], [0.493, 2.43, 18.84], [7.171, 2.454, 17.315], [2.925, 5.983, 21.261], [8.175, 9.483, 21.271], [4.292, 2.484, 22.731], [9.84, 4.142, 18.663], [6.733, 2.483, 22.79], [5.742, 2.479, 18.871], [3.398, 0.838, 17.147], [8.177, 2.483, 21.269], [9.676, 7.739, 18.712], [2.924, 2.485, 21.256], [0.128, 2.732, 14.581], [8.461, 9.485, 19.05], [9.587, 7.73, 20.788], [0.722, 4.136, 17.054], [1.968, 5.813, 17.515], [7.117, 9.406, 17.251], [4.334, 7.732, 20.779], [3.288, 4.287, 17.193], [10.092, 9.434, 14.466], [5.039, 2.534, 14.322], [6.896, 9.291, 15.181], [1.644, 4.613, 13.673], [9.986, 5.059, 15.136], [0.854, 0.809, 16.987], [3.398, 7.37, 14.833], [8.962, 1.047, 14.42], [5.713, 5.972, 19.027]]}, "structure_after_r2SCAN": {"cell_angstrom": [10.5, 10.5, 28.0], "elements": "O O O O Si Si O Si Si Si Si O O Si O O O O Si O O O Si O O O Si Si O Si Si Si Si O O O O Si O O O Si O Si O O O O Si O O O O O O Si Si O Si O O O O O Si O O O O Si O O Hf O O O O O O O O O O O O O O Hf O Hf O Hf O O Hf O O O O O Hf Hf O Hf O O O O O Hf O Hf Hf Hf O Hf O Hf O Hf O O O O O O Hf Hf Hf O Hf O O O Hf Hf Hf O O O O Hf Hf O O O Pm O O Pm O Pm Pm O", "tags": "1110011010111111010010010010010001010111011110111000001101001110101001011121111211222112221122121211212122222221122212121212111222121121211211121111111111", "positions_angstrom": [[1.295, 2.894, 10.251], [0.139, 6.763, 13.398], [2.777, 2.509, 15.113], [1.158, 9.436, 7.283], [10.282, 9.322, 8.089], [6.012, 5.504, 12.735], [4.957, 0.686, 12.881], [3.871, 9.848, 6.597], [1.689, 2.879, 13.982], [7.702, 5.45, 6.549], [3.88, 0.206, 9.49], [3.659, 7.181, 10.335], [1.222, 5.466, 10.967], [9.71, 8.128, 13.428], [3.955, 8.661, 12.559], [9.996, 4.55, 12.542], [6.388, 6.367, 6.35], [1.698, 8.711, 11.262], [8.786, 3.986, 8.942], [4.925, 8.612, 6.427], [10.272, 4.584, 8.978], [4.45, 1.598, 8.919], [5.206, 7.167, 7.11], [0.418, 0.596, 11.621], [5.641, 7.363, 8.675], [8.546, 9.056, 5.509], [2.928, 7.772, 11.632], [4.771, 2.083, 7.405], [7.656, 3.997, 5.814], [1.158, 4.44, 9.732], [1.164, 9.407, 5.671], [3.706, 4.853, 8.005], [9.131, 0.048, 5.912], [4.769, 4.98, 9.236], [3.899, 6.18, 7.07], [8.307, 3.762, 10.46], [9.299, 10.493, 7.542], [8.587, 3.82, 12.089], [6.492, 9.054, 12.504], [7.487, 4.832, 12.795], [9.624, 7.906, 7.629], [0.323, 9.534, 11.145], [2.461, 6.62, 12.678], [6.836, 8.153, 13.818], [4.915, 9.951, 10.489], [0.422, 7.996, 5.263], [2.623, 0.65, 10.398], [5.892, 6.198, 11.253], [5.05, 6.447, 9.899], [3.931, 3.467, 7.174], [6.352, 2.299, 7.273], [4.395, 0.877, 6.362], [0.125, 0.099, 5.206], [2.744, 9.601, 5.412], [6.147, 0.488, 17.082], [1.627, 1.622, 11.194], [9.46, 7.758, 5.993], [9.675, 8.739, 11.922], [7.792, 2.586, 6.62], [8.871, 6.288, 5.773], [8.472, 2.352, 12.679], [8.266, 7.42, 13.683], [5.833, 6.809, 13.821], [8.246, 1.367, 5.63], [5.092, 9.809, 12.114], [8.867, 2.793, 7.831], [2.189, 2.172, 12.608], [2.251, 5.004, 8.704], [7.91, 5.144, 8.154], [0.987, 5.58, 12.555], [3.472, 9.816, 8.185], [10.412, 9.528, 9.625], [2.12, 2.298, 17.256], [7.127, 2.17, 15.204], [1.564, 9.288, 22.686], [1.397, 6.275, 15.678], [8.691, 4.285, 16.887], [8.673, 0.56, 16.863], [5.972, 7.381, 16.977], [6.807, 5.79, 22.689], [3.288, 9.322, 18.954], [3.262, 2.323, 19.002], [1.879, 7.538, 20.869], [9.622, 9.293, 22.636], [9.619, 5.797, 22.644], [2.563, 9.163, 15.188], [0.451, 5.907, 18.587], [5.66, 0.54, 22.257], [4.409, 4.047, 20.676], [8.251, 5.793, 21.167], [5.819, 9.19, 18.722], [4.616, 7.516, 18.583], [4.409, 0.54, 20.671], [7.135, 4.042, 20.873], [7.181, 5.774, 17.477], [7.134, 0.541, 20.873], [3.288, 5.789, 19.088], [4.365, 5.8, 22.634], [8.466, 5.744, 19.062], [3.182, 7.447, 17.13], [5.663, 4.042, 22.261], [4.743, 0.5, 18.592], [7.133, 7.542, 20.875], [4.714, 4.012, 18.604], [1.882, 0.54, 20.869], [9.661, 0.541, 20.683], [9.621, 2.291, 22.638], [6.808, 9.292, 22.689], [1.88, 4.044, 20.863], [2.997, 9.289, 21.153], [4.366, 9.292, 22.626], [9.97, 0.502, 18.391], [2.218, 9.528, 17.037], [0.417, 0.54, 22.264], [9.66, 4.044, 20.684], [5.659, 7.541, 22.261], [0.514, 9.036, 18.188], [0.417, 4.04, 22.264], [6.12, 4.074, 17.019], [0.414, 7.538, 22.267], [4.94, 4.427, 13.214], [1.563, 5.786, 22.687], [8.544, 7.4, 17.004], [1.564, 2.293, 22.68], [8.547, 2.333, 18.877], [0.559, 2.264, 18.735], [7.211, 2.23, 17.211], [3.0, 5.791, 21.156], [8.249, 9.292, 21.165], [4.366, 2.292, 22.625], [9.906, 3.975, 18.539], [6.808, 2.291, 22.685], [5.803, 2.281, 18.772], [3.465, 0.656, 17.052], [8.251, 2.291, 21.163], [9.74, 7.566, 18.601], [2.998, 2.293, 21.151], [0.2, 2.592, 14.556], [8.527, 9.312, 18.936], [9.662, 7.538, 20.683], [0.815, 3.973, 16.956], [2.061, 5.638, 17.412], [7.162, 9.194, 17.144], [4.409, 7.54, 20.673], [3.374, 4.106, 17.105], [9.926, 9.346, 14.416], [5.073, 2.409, 14.219], [6.81, 9.101, 15.112], [1.659, 4.51, 13.667], [10.124, 4.906, 15.089], [0.921, 0.64, 16.901], [3.378, 7.268, 14.739], [9.032, 0.997, 14.389], [5.794, 5.777, 18.928]]}, "notes_on_the_results": {"known_limit": "Where our DFT code holds a lanthanide's 4f shell in the core, it uses pslibrary's PAW files with an added f projector. That projector was set by agreement with VASP, so a repeat in VASP isn't wholly independent. "}, "run_times": ["melt and quench of 2 cells with the learned potential PET-MAD, 64 runs (154 atoms): 2,827 to 5,290 s each on 4 vCPUs (AMD EPYC).", "r²SCAN relaxation in our DFT code, 128 runs (154 atoms): 116 to 854 s each on 16 vCPUs (AMD EPYC, Intel Xeon).", "HSE06 single point in our DFT code, 4 runs (154 atoms): 492 to 603 s each on 16 vCPUs (AMD EPYC)."]}